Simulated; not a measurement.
{"formula": "Ba2GeSe2S2", "space_group": "P2_1/m", "property": "Seebeck coefficient against doping and temperature", "of": {"carriers": "holes"}, "method": {"name": "Boltzmann equation at a constant relaxation time, on HSE06's bands with spin–orbit coupling, as our own script fitted them to its levels and r²SCAN's", "program": "The DFT code and BoltzTraP2 26.3.1", "known_error": "In our only tests with gaps over 1 eV in r²SCAN, on three oxides and TiCoSb, whose gaps reach 2.2 eV, it fell short of all 14 measured coefficients, typically by a third. Our checks add no k-points between the lines that a note describes, so a value can occasionally be off by several times what they show, above all where many bands cross near an edge, as in a supercell."}, "notes": ["Each mass is that of one parabolic band with as many holes and the same conductivity or Seebeck coefficient.", "The values without an axis are for grains of all orientations side by side. In so low a symmetry the axes are the conductivity's principal ones, which are found anew at each doping and temperature.", "While one sign of carrier conducts, the coefficient depends on how the relaxation time changes with energy, and not on its length. The second set of values has scattering in proportion to the density of states, which in doped crystals missed measurements by more, nearly always falling short, and sometimes had the wrong sign.", "The highest power factor is sought among the dopings of 10¹⁷ to 10²¹ per cm³ that give the coefficient the carriers' own sign, and leave the Fermi level within 0.5 eV of the gap.", "Doping only moves the Fermi level in the static crystal's bands, which is crude at 10²¹ per cm³. Phonon drag and polarons are left out, and whether the crystal can be so doped or so heated isn't calculated.", "The remaining notes are on the crystal's structure and ground state.", "The gap in r²SCAN+rVV10 is typically 20 to 30% too narrow, by our tests."], "structure": {"cell": {"a": 6.955, "b": 6.854, "c": 8.992, "beta": 108.91}, "sites": [["Ba", "2e", 0.211, 0.25, 0.0464], ["Ba", "2e", 0.2632, 0.25, 0.5682], ["Ge", "2e", 0.7918, 0.25, 0.208], ["Se", "2e", 0.592, 0.25, 0.3745], ["Se", "2e", 0.6297, 0.25, 0.9336], ["S", "4f", 0.0013, 0.0031, 0.734]], "relaxed_in": "r²SCAN+rVV10", "starting_structure": "a calculated one from the Open Quantum Materials Database"}, "values": {"net_doping_per_cm3": [1e+18, 1e+19, 1e+20, 1e+21], "seebeck_coefficient_microvolt_per_K": {"300 K": [494, 300, 131, 30], "600 K": [597, 400, 212, 62], "900 K": [654, 456, 263, 96]}, "seebeck_coefficient_with_scattering_by_density_of_states_microvolt_per_K": {"300 K": [429, 235, 72, 15], "600 K": [525, 328, 143, 22], "900 K": [585, 387, 195, 38]}, "seebeck_coefficient_by_axis_microvolt_per_K": {"best conducting": {"300 K": [496, 301, 134, 35], "600 K": [601, 404, 217, 63], "900 K": [657, 459, 265, 91]}, "second": {"300 K": [490, 296, 127, 12], "600 K": [586, 389, 201, 58], "900 K": [649, 451, 258, 108]}, "third": {"300 K": [489, 294, 124, -6], "600 K": [578, 381, 190, 54], "900 K": [640, 442, 250, 119]}}, "conductivity_over_relaxation_time_1e18_per_ohm_m_s": {"300 K": [0.035, 0.34, 3.0, 17], "600 K": [0.027, 0.26, 2.4, 15], "900 K": [0.021, 0.2, 1.9, 13]}, "conductivity_over_relaxation_time_by_axis_1e18_per_ohm_m_s": {"best conducting": {"300 K": [0.076, 0.75, 6.7, 42], "600 K": [0.06, 0.59, 5.6, 37], "900 K": [0.047, 0.47, 4.5, 31]}, "second": {"300 K": [0.016, 0.16, 1.4, 6.1], "600 K": [0.012, 0.12, 1.1, 5.7], "900 K": [0.0088, 0.087, 0.82, 5.3]}, "third": {"300 K": [0.012, 0.11, 0.98, 3.0], "600 K": [0.0082, 0.081, 0.72, 3.1], "900 K": [0.0058, 0.057, 0.53, 3.1]}}, "fermi_level_below_the_valence_band_top_eV": {"300 K": [-0.08, -0.02, 0.06, 0.24], "600 K": [-0.23, -0.11, 0.02, 0.23], "900 K": [-0.41, -0.23, -0.05, 0.2]}, "conductivity_mass_in_electron_masses": {"300 K": [0.81, 0.83, 0.93, 1.7], "600 K": [1.1, 1.1, 1.2, 1.8], "900 K": [1.4, 1.4, 1.4, 2.1]}, "seebeck_mass_in_electron_masses": {"300 K": [1.0, 1.0, 1.1, 1.0], "600 K": [1.1, 1.1, 1.1, 1.0], "900 K": [1.2, 1.2, 1.2, 1.1]}, "highest_power_factor_over_relaxation_time_1e10_W_per_m_K2_s": {"300 K": 5.2, "600 K": 12, "900 K": 17}, "doping_at_that_power_factor_per_cm3": {"300 K": 9e+19, "600 K": 2e+20, "900 K": 3e+20}, "seebeck_coefficient_at_that_power_factor_microvolt_per_K": {"300 K": 136, "600 K": 161, "900 K": 173}, "gap_of_these_bands_eV": 2.82}, "ground_state": {"method": "r²SCAN+rVV10", "program": "dft", "energy_above_hull_meV_per_atom": 0, "magnetic_order": "none"}, "notes_on_the_results": {"notes": ["The bands are r²SCAN's, corrected by a fit to HSE06's own levels at 36 k-points. Near the edges the fit misses a point that is left out of it by about 2 meV, on average.", "The bands have a gap of 2.82 eV, against a gap of 2.26 eV in r²SCAN with spin–orbit coupling.", "Within 0.3 eV of their top, the valence bands have maxima at Γ (one valley).", "The sums count the calculated bands' states within 1.2 eV of the band edges, with BoltzTraP2's limit on the Fermi function's argument (fd._FD_XMAX) set to 60. For the second set, our script finds the mean squared velocity at each energy in bins of 0.005 meV, on up to eight randomly shifted k-meshes.", "BoltzTraP2 interpolated the bands from 574 k-points that symmetry leaves distinct, and misses further points near the edges by about 1 meV. The crystal's lattice planes lie up to 8.5 Å apart, so each k-point near a band edge was put on a line of 12 across the zone, at right angles to those planes. As a check, the sums were repeated with lines of half as many, and with a Fourier series that is smoother from one line to the next, each time with other random shifts. That changes the given tables of Seebeck coefficients and conductivities by 1% or less, with a coefficient's size taken as at least 86 μV/K and at most 500."]}, "run_times": {"this_property": ["r²SCAN single point, 2 runs (14 atoms): 18 s (24 k-points) and 34 s (96 k-points) on 4 vCPUs (AMD EPYC).", "r²SCAN single point with band energies (14 atoms, 24 k-points, bands at 75 k-points): 13 s on 16 vCPUs (AMD EPYC).", "r²SCAN single point with band energies (14 atoms, 24 k-points, bands at 5 k-points): 20 s on 4 vCPUs (AMD EPYC).", "r²SCAN+SOC single point with band energies, 6 runs (14 atoms, 24 k-points): from 11 s (bands at 10 k-points) to 44 s (bands at 58 k-points) on 16 vCPUs (AMD EPYC), summing to 3.2 min.", "Gaussian-process model of a hybrid's correction to the bands, 3 runs: 2 s each on 4 vCPUs (AMD EPYC), summing to 6 s.", "HSE06+SOC single point with band energies, 3 runs (14 atoms, 12 k-points, light settings): from 68 s (bands at 12 k-points) to 71 s (bands at 9 k-points) on 32 vCPUs (AMD EPYC), summing to 3.5 min.", "r²SCAN+SOC single point with band energies, 4 runs (14 atoms, 24 k-points, bands at 98 k-points): 2.8 to 4.7 min each on 16 vCPUs (Intel Xeon), summing to 17 min.", "BoltzTraP2, band interpolation and Boltzmann transport, 3 runs (14 atoms, 12 bands): from 15 s (574 irreducible k-points) to 16 s (400 irreducible k-points) on 4 vCPUs (AMD EPYC), summing to 47 s.", "BoltzTraP2, band interpolation and search for valleys (14 atoms, 12 bands, 188 irreducible k-points): 3 s on 4 vCPUs (AMD EPYC).", "Together these used 7.4 vCPU-hours."]}}